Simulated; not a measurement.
{"formula": "Sr2TaN3", "space_group": "Cmc2_1", "property": "dielectric response", "method": {"name": "r²SCAN perturbation theory, at 0 K", "program": "dft", "known_error": "In our tests against measurements, in r²SCAN, electronic permittivities under 5, in transition metals' compounds, were typically 10% off (4 crystals), and static ones under 20 were 4% off (85, mostly measured at room temperature)."}, "notes": ["The indices and the reflectance, at normal incidence, hold well below the gap and above the vibrations, and the polarisability is by Clausius and Mossotti's relation. A single permittivity is a mean over directions, and the single index and the reflectance follow from the mean electronic permittivity. The principal indices are listed lowest first, and the birefringence is their spread.", "Tensors have x along a and y in the plane of a and b, and a Born tensor is that of the atom at its site's listed position, with a row for each direction of the field. An element's sites are numbered in the structure's order.", "The listed frequencies are harmonic, at Γ and transverse, with each degenerate set given once. Stability away from Γ wasn't calculated.", "The static permittivity is for a cell that keeps its shape, so it leaves out any part from a piezoelectric strain.", "The values leave out spin–orbit coupling.", "The remaining notes are on the crystal's structure and ground state.", "The gap in r²SCAN is typically 20 to 30% too narrow, by our tests."], "values": {"static_permittivity": 10.6, "electronic_permittivity": 4.88, "ionic_permittivity": 5.74, "refractive_index": 2.21, "principal_refractive_indices": [2.198, 2.21, 2.216], "birefringence": 0.018, "reflectance_below_the_gap": 0.142, "electronic_polarisability_Å3_per_formula_unit": 15.2, "static_permittivity_tensor": [[9.63, 0, 0], [0, 9.34, 0], [0, 0, 12.9]], "electronic_permittivity_tensor": [[4.89, 0, 0], [0, 4.83, 0], [0, 0, 4.91]], "born_charges_e": [{"site": "Sr", "mean": 2.35, "tensor": [[2.41, 0.17, 0.01], [-0.23, 2.35, 0.03], [-0.09, 0.09, 2.3]]}, {"site": "Ta", "mean": 3.41, "tensor": [[3.39, 0, 0], [0, 3.32, -0.44], [0, 0.5, 3.52]]}, {"site": "N1", "mean": -2.73, "tensor": [[-1.08, 0, 0], [0, -3.03, 1.28], [0, 1.39, -4.08]]}, {"site": "N2", "mean": -2.69, "tensor": [[-3.56, 0.92, -0.28], [1.16, -2.5, 0.21], [-0.29, 0.11, -2.02]]}], "infrared_active_frequencies_cm-1": [105, 125, 132, 133, 154, 155, 166, 178, 187, 189, 192, 269, 296, 338, 341, 386, 403, 412, 482, 548, 656, 662, 692, 800, 885], "permittivity_that_each_adds": [0.15, 0.06, 0.2, 1.28, 0.05, 0.29, 0.21, 0.05, 0.0, 0.29, 0.21, 0.08, 0.63, 0.15, 0.01, 0.21, 0.0, 0.1, 0.14, 0.15, 0.61, 0.45, 0.39, 0.01, 0.0], "other_optical_frequencies_cm-1": [102, 129, 135, 162, 242, 348, 397, 657], "highest_polar_longitudinal_frequency_cm-1": 887}, "structure": {"cell": {"a": 11.783, "b": 6.869, "c": 5.579}, "sites": [["Sr", "8b", 0.1612, 0.1703, 0], ["Ta", "4a", 0, 0.345, 0.4732], ["N", "4a", 0, 0.3933, 0.1271], ["N", "8b", 0.1366, 0.198, 0.5318]], "relaxed_in": "r²SCAN", "starting_structure": "a guess, made by putting other elements into another crystal's structure, and relaxing or resizing it with learned potentials"}, "ground_state": {"method": "r²SCAN", "program": "dft", "energy_above_hull_meV_per_atom": 0, "magnetic_order": "none"}, "notes_on_the_results": {"notes": ["Of the 5.74 that the ions add to the mean permittivity, 1.28 comes from the vibration at 133 cm⁻¹ (kinetic energy 57% Sr and 35% Ta), 0.63 from that at 296 cm⁻¹ (86% N and 13% Ta) and 0.61 from that at 656 cm⁻¹ (91% N). The lowest vibration that adds 0.1 or more is at 105 cm⁻¹ (59% Sr and 32% Ta), and adds 0.15. The polar vibrations' mean frequency, weighted by what each adds and taken over inverse squares, is 193 cm⁻¹.", "The lowest optical vibration's kinetic energy is 72% Sr, 15% Ta and 13% N, and the highest one's 100% N."]}, "run_times": {"this_property": ["r²SCAN DFPT Γ-point phonons, permittivity and Born charges with their ground state (12 atoms, 72 k-points, further k-points of its own for the field's response): 28 s on 16 vCPUs (AMD EPYC)."]}}